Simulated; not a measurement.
{"formula": "NbNi4P16", "space_group": "C2/c", "property": "surface energy and work function", "of": {"face": "(0 0 1)", "termination": "P, with P at 0.13 Å and NiP at 0.38 Å beneath it as cut"}, "method": {"name": "r²SCAN on a slab", "program": "dft", "known_error": "In our r²SCAN tests, work functions were 0.2 eV too low on average and up to 0.7 (37 faces of 16 crystals), and five elements' mean surface energies within 21% of measurement; compounds' are untested."}, "notes": ["The slab has no spin, so any moment that Ni would take up at the face is left out.", "The surface stress is rough: in our test on one face of a metal, it went from 0.8 to 1.9 N/m with the mesh and the thickness.", "The cut breaks 7.1 Ni–P (2.30 to 2.31 Å) and 7.1 P–P (2.24 Å) bonds per nm², for the two new faces together.", "The slab is bare and stoichiometric. A learned potential (PET-OMat) chose its cut and starting positions, from which r²SCAN relaxed it. A reconstruction may have been missed, and no other thickness was tried."], "structure": {"cell": {"a": 19.727, "b": 5.71, "c": 11.197, "beta": 100.72}, "sites": [["Nb", "4e", 0, 0.1056, 0.25], ["Ni", "8f", 0.1073, 0.4048, 0.5739], ["Ni", "8f", 0.2494, 0.0555, 0.1291], ["P", "8f", 0.0034, 0.2441, 0.6043], ["P", "8f", 0.0638, 0.2219, 0.0797], ["P", "8f", 0.0633, 0.4512, 0.3693], ["P", "8f", 0.1234, 0.0021, 0.8397], ["P", "8f", 0.1423, 0.0369, 0.5421], ["P", "8f", 0.142, 0.3691, 0.7814], ["P", "8f", 0.2126, 0.4362, 0.0535], ["P", "8f", 0.2225, 0.1629, 0.3132]], "relaxed_in": "r²SCAN", "starting_structure": "a calculated one from the Materials Project", "slab": {"atoms": 42, "thickness_A": 11.0, "surface_cell": {"a": 5.71, "b": 10.27, "gamma": 106.1}}}, "values": {"surface_energy_J_per_m2": 0.9, "work_function_eV": 5.27, "tensile_surface_stress_averaged_over_directions_N_per_m": 1.4, "outer_atoms_move_out_from_slab_middle_A": {"P": -0.12}}, "ground_state": {"method": "r²SCAN", "program": "dft", "energy_above_hull_meV_per_atom": 2, "magnetic_order": "none"}, "notes_on_the_results": {"notes": ["Another cut of this face gives 1.11 J/m²."]}, "run_times": {"this_property": ["The learned potential PET-OMat, first guess at the structure, which DFT may not use (42 atoms): 13 s on 4 vCPUs (AMD EPYC).", "The learned potential PET-OMat, screening and relaxations of candidate slabs, 5 runs: from 72 s (at most 112 atoms, 1 face) to 4.8 min (at most 200 atoms, 6 faces) on 16 vCPUs, summing to 12 min.", "r²SCAN relaxation in a fixed cell, 4 runs (cell with vacuum, 6 steps): from 1.8 min (42 atoms, 28 k-points) to 5.0 min (84 atoms, 28 k-points) on 16 vCPUs, summing to 11 min.", "r²SCAN single point, 8 runs: from 59 s to 3.0 min (both of those: 42 atoms, 360 k-points) on 16 vCPUs, summing to 17 min.", "Together these used 11 vCPU-hours.", "These runs were for 4 cuts of its faces together."]}}